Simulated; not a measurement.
{"formula": "Mg2VAu8", "space_group": "C2/m", "property": "magnetic ground state among collinear orders", "method": {"name": "r²SCAN", "program": "dft", "known_error": "On metals of V to Ni other than oxides and halides in our tests, it told rightly whether a magnet has a net moment or is an antiferromagnet in 82 of 96, made strong magnets' net moments 14% too large on average, and gave moments to 13 of 22 that have no magnetic order. Its competing phases and elements may have used any of our builds. Put on one zero, their energies agreed within 0.13 meV per atom in nine of ten, but about one magnetic run in fifty ended in another state."}, "notes": ["The moments are spins alone, and a site's is that within a sphere whose radius is about 0.4 of its atom's shortest bond.", "The values with spin–orbit coupling rest on a further run, with no atom moved and the spins started along c. All the others leave it out.", "Plain r²SCAN's moments in the antiferromagnetic metals that we tested were about right where the measured ones are large, but 1 to 2 μB too high where those are about 2 μB or less. Plain r²SCAN also gives moments, small or large, to many metals that have no magnetic order."], "caution": "Some of these results are doubtful; see the notes after them.", "structure": {"cell": {"a": 14.654, "b": 4.11, "c": 6.552, "beta": 106.55}, "sites": [["Mg", "4i", 0.2784, 0, 0.3461], ["V", "2a", 0, 0, 0], ["Au", "4i", 0.0988, 0, 0.4482], ["Au", "4i", 0.177, 0, 0.9065], ["Au", "4i", 0.3582, 0, 0.8094], ["Au", "4i", 0.4592, 0, 0.2678]], "relaxed_in": "r²SCAN", "starting_structure": "a calculated one from the Alexandria database"}, "values": {"magnetic_order": "antiferromagnetic", "kind_of_order_is_decided_in_this_method": true, "net_moment_μB_per_formula_unit": 0.0, "site_moments_μB": {"V": [2.39, -2.39]}, "with_spin_orbit": {"sizes_of_spin_moments_μB": {"V": 2.37}}, "without_it_on_the_same_k_points": {"sizes_of_spin_moments_μB": {"V": 2.4}}, "list_of_orders": [{"order": "the ground state's order (spins opposed in none of the V–V pairs at 4.10 Å, all at 6.57 Å and all at 7.64 Å)", "energy_meV_per_magnetic_atom": -25}, {"order": "spins opposed in all of the V–V pairs at 4.10 Å, all at 6.57 Å and half at 7.64 Å", "energy_meV_per_magnetic_atom": -15.8}, {"order": "spins opposed in none of the V–V pairs at 4.10 Å, none at 6.57 Å and all at 7.64 Å", "energy_meV_per_magnetic_atom": -14.5}, {"order": "spins opposed in none of the V–V pairs at 4.10 Å, all at 6.57 Å and none at 7.64 Å", "energy_meV_per_magnetic_atom": -12.4}, {"order": "parallel spins", "energy_meV_per_magnetic_atom": 0}]}, "ground_state": {"method": "r²SCAN", "program": "dft", "energy_above_hull_meV_per_atom": 48}, "notes_on_the_results": {"notes": ["By their coarse meshes of k-points, the list's energies can be several meV off.", "Spins are parallel out to 4.11 Å, and opposed in all of the V–V pairs at 6.55 Å and in all at 7.61 Å.", "This is the lowest state found from seven collinear starts. The list's distances and energies, per V, are from rougher runs with fewer k-points, on the structure relaxed from parallel spins. With the two compared states relaxed and with the full k-points, this state lies 33 meV per V below parallel spins. The list leaves out further states, from −8.1 up."]}}